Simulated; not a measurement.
{"series": "Mo on Li's site in different crystals", "what_changes": "the host, in order of its band gap", "about": "These values are gathered from the members' own records, and the series may have further members that aren't given here. A pair of members is compared in the methods that have both. The methods disagree on it if two put it in opposite orders, each by more than any stated margin, and it's otherwise too close to tell if one is within that margin. Signs are counted likewise. A percentage is null where the mean size is within the margin. Agreement between methods doesn't show that they're right.", "quantities": [{"quantity": "the donor level, at which it stops being positive, in eV below the conduction-band bottom", "methods_and_checks": ["Each member is one guest atom in a supercell at one k-point, corrected for the cell's size, and usually by a larger cell in r²SCAN, which in narrow gaps has four. With VASP its structures were searched for in PBEsol and relaxed in r²SCAN, with rVV10 where that is named. The hybrids HSE06 and DD-RSH-CAM, in our DFT code, start mainly from those and from each other's, and r²SCAN's levels are set against HSE06's band edges, so the three aren't independent. Spin–orbit coupling is left out. Where an element has several sites, members may be on different ones. A value that isn't settled is left out, and the members' own records have further doubts. On 104 measured levels r²SCAN was 14% of the gap off on average, which passed our mark. It missed on 3d metals on a site and in Ge. On 105 measured levels HSE06 was 13% of the gap off on average, which passed our mark. It missed on 3d metals on a site, on interstitials and in Ge. On 98 measured levels DD-RSH-CAM was 16% of the gap off on average, which passed our mark. It missed on 3d metals on a site, on interstitials, in Ge, on single acceptors, on interstitial hydrogen and on 3d metals. The tests of the method as it's run here weren't blind: the calculation, and our rules for which values count, were refined after results on those cases had been seen, though nothing was fitted to them. In earlier blind tests against measurement, all three passed our mark on hydrogen and missed it on single donors, and r²SCAN passed it on 3d metals and missed it on single acceptors. A level in the gap is never negative, so the tally of signs says nothing here."], "members": [{"member": "LiNbO3 (R3c)", "note": "It is (+1/−1) in r²SCAN and HSE06.", "r²SCAN": 1.0, "HSE06": 0.82, "DD-RSH-CAM": 1.07}, {"member": "LiTaO3 (R3c)", "note": "It is (+1/−1) in each method.", "r²SCAN": 1.03, "HSE06": 0.87, "DD-RSH-CAM": 1.02}], "agreement": {"margin": 0.05, "all methods": {"on_each_member's_sign": {"agree": 2, "disagree": 0}, "on_each_pair's_order": {"agree": 0, "disagree": 0, "too_close_to_tell": 1}}, "HSE06 against r²SCAN": {"on_each_member's_sign": {"agree": 2, "disagree": 0}, "on_each_pair's_order": {"agree": 0, "disagree": 0, "too_close_to_tell": 1}, "mean_difference": -0.17, "mean_absolute_difference_as_percent_of_the_mean_size": 16.7, "mean_absolute_difference_in_changes_between_members_as_percent_of_their_mean_size": null}, "DD-RSH-CAM against r²SCAN": {"on_each_member's_sign": {"agree": 2, "disagree": 0}, "on_each_pair's_order": {"agree": 0, "disagree": 0, "too_close_to_tell": 1}, "mean_difference": 0.03, "mean_absolute_difference_as_percent_of_the_mean_size": 3.9, "mean_absolute_difference_in_changes_between_members_as_percent_of_their_mean_size": null}}}, {"quantity": "the acceptor level, at which it turns negative, in eV above the valence-band top", "methods_and_checks": ["Each member is one guest atom in a supercell at one k-point, corrected for the cell's size, and usually by a larger cell in r²SCAN, which in narrow gaps has four. With VASP its structures were searched for in PBEsol and relaxed in r²SCAN, with rVV10 where that is named. The hybrids HSE06 and DD-RSH-CAM, in our DFT code, start mainly from those and from each other's, and r²SCAN's levels are set against HSE06's band edges, so the three aren't independent. Spin–orbit coupling is left out. Where an element has several sites, members may be on different ones. A value that isn't settled is left out, and the members' own records have further doubts. On 104 measured levels r²SCAN was 14% of the gap off on average, which passed our mark. It missed on 3d metals on a site and in Ge. On 105 measured levels HSE06 was 13% of the gap off on average, which passed our mark. It missed on 3d metals on a site, on interstitials and in Ge. On 98 measured levels DD-RSH-CAM was 16% of the gap off on average, which passed our mark. It missed on 3d metals on a site, on interstitials, in Ge, on single acceptors, on interstitial hydrogen and on 3d metals. The tests of the method as it's run here weren't blind: the calculation, and our rules for which values count, were refined after results on those cases had been seen, though nothing was fitted to them. In earlier blind tests against measurement, all three passed our mark on hydrogen and missed it on single donors, and r²SCAN passed it on 3d metals and missed it on single acceptors. A level in the gap is never negative, so the tally of signs says nothing here."], "members": [{"member": "LiNbO3 (R3c)", "note": "It is (+1/−1) in r²SCAN and HSE06.", "r²SCAN": 4.03, "HSE06": 4.31, "DD-RSH-CAM": 5.36}, {"member": "LiTaO3 (R3c)", "note": "It is (+1/−1) in each method.", "r²SCAN": 4.41, "HSE06": 4.56, "DD-RSH-CAM": 5.52}], "agreement": {"margin": 0.05, "all methods": {"on_each_member's_sign": {"agree": 2, "disagree": 0}, "on_each_pair's_order": {"agree": 1, "disagree": 0}}, "HSE06 against r²SCAN": {"on_each_member's_sign": {"agree": 2, "disagree": 0}, "on_each_pair's_order": {"agree": 1, "disagree": 0}, "mean_difference": 0.215, "mean_absolute_difference_as_percent_of_the_mean_size": 5.1, "mean_absolute_difference_in_changes_between_members_as_percent_of_their_mean_size": 34.2}, "DD-RSH-CAM against r²SCAN": {"on_each_member's_sign": {"agree": 2, "disagree": 0}, "on_each_pair's_order": {"agree": 1, "disagree": 0}, "mean_difference": 1.22, "mean_absolute_difference_as_percent_of_the_mean_size": 28.9, "mean_absolute_difference_in_changes_between_members_as_percent_of_their_mean_size": 57.9}}}, {"quantity": "formation energy from the elements at 0 K, with the Fermi level in mid-gap, in eV", "methods_and_checks": ["The guest comes from its element at 0 K, and any atom that it replaces returns to its own, so no compound limits their chemical potentials. The Fermi level is in the middle of HSE06's gap, and each method has its own lowest charge there. The elements have r²SCAN's structures and magnetic orders in each method, but for weak moments and moves worth under 0.05 eV, and any change that r²SCAN found in a larger supercell is added in each. Unless it's noted otherwise, the r²SCAN and rev-vdW-DF2 values are VASP's, shifted by our DFT code's difference from it on single points in r²SCAN. The HSE06 value comes from the same code and supercells as its levels, with no dispersion forces. The rev-vdW-DF2 value comes from single points in VASP on r²SCAN's structures and spins, at each charge within 0.5 eV of the lowest in r²SCAN. HSE06's and rev-vdW-DF2's formation energies haven't been checked against measurements."], "members": [{"member": "LiNbO3 (R3c)", "note": "HSE06's value rests on elemental Mo, and a hybrid is poorly suited to a metal with partly filled d bands.", "r²SCAN": -0.8, "HSE06": -0.65, "rev-vdW-DF2": -0.51}, {"member": "LiTaO3 (R3c)", "note": "HSE06's value rests on elemental Mo, and a hybrid is poorly suited to a metal with partly filled d bands.", "r²SCAN": 0.84, "HSE06": 0.65, "rev-vdW-DF2": 1.12}], "agreement": {"margin": 0.1, "all methods": {"on_each_member's_sign": {"agree": 2, "disagree": 0}, "on_each_pair's_order": {"agree": 1, "disagree": 0}}, "HSE06 against r²SCAN": {"on_each_member's_sign": {"agree": 2, "disagree": 0}, "on_each_pair's_order": {"agree": 1, "disagree": 0}, "mean_difference": -0.02, "mean_absolute_difference_as_percent_of_the_mean_size": 20.7, "mean_absolute_difference_in_changes_between_members_as_percent_of_their_mean_size": 20.7}, "rev-vdW-DF2 against r²SCAN": {"on_each_member's_sign": {"agree": 2, "disagree": 0}, "on_each_pair's_order": {"agree": 1, "disagree": 0}, "mean_difference": 0.285, "mean_absolute_difference_as_percent_of_the_mean_size": 34.8, "mean_absolute_difference_in_changes_between_members_as_percent_of_their_mean_size": 0.6}}}]}